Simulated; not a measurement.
{"formula": "K2BaMnV2O8", "space_group": "P-3m1", "property": "core-level binding energy in X-ray photoemission", "of": {"line": "Ba 3d5/2"}, "method": {"name": "r²SCAN+U (U = 1.7 eV on Mn and 1 eV on V) without the valence electrons' spin–orbit coupling, with a core electron taken out of one atom in a supercell of 84 atoms, and the valence electrons relaxed (ΔSCF)", "program": "dft", "known_error": "We have set no line with a U against a measurement. Without one, r²SCAN's own energies in crystals with a gap were usually too high, by up to 1.3 eV for a 1s line and 3.8 for others."}, "notes": ["The spins were started in the crystal's ferromagnetic order.", "Counted from the valence band's top, an energy tells as much of that top as of the atom's charge, and a spectrum that is counted from the Fermi level would lie higher.", "The energies are the calculation's own, with no measured line to set their scale. In the supercell, the DFT code's search for a lower state of the electrons was off. Satellites, vibrations and surfaces are left out.", "The remaining notes are on the crystal's structure and ground state.", "In our tests on oxides of divalent Mn or Ni, the gap in r²SCAN with a U was mostly too narrow, by up to 1.8 eV.", "r²SCAN+U can choose the wrong magnetic order, or give one to a crystal that really has none."], "caution": "The crystal's structure or ground state is in some doubt; see the notes after the results.", "structure": {"cell": {"a": 5.707, "c": 7.367}, "sites": [["K", "2d", "1/3", "2/3", 0.3442], ["Ba", "1a", 0, 0, 0], ["Mn", "1b", 0, 0, 0.5], ["V", "2d", "1/3", "2/3", 0.7695], ["O", "2d", "1/3", "2/3", 0.9968], ["O", "6i", 0.1697, 0.8303, 0.6877]], "relaxed_in": "r²SCAN+U (U = 1.7 eV on Mn and 1 eV on V)", "starting_structure": "a measured one from the Crystallography Open Database"}, "values": {"binding_energy_from_the_valence_band_top_eV": 778.09, "counted_from": "the valence band's top"}, "ground_state": {"method": "r²SCAN+U", "program": "dft", "energy_above_hull_meV_per_atom": 0, "magnetic_order": "ferromagnetic", "kind_of_order_is_decided_in_this_method": false}, "notes_on_the_results": {"notes": ["The same calculation in plain r²SCAN gives 778.55 eV.", "The hole leaves the supercell charged. The DFT code adds 0.46 eV for its periodic images, with the electrons' permittivity of 3.7 to 3.8 that it gives in PBEsol+U.", "The remaining notes are on the crystal's structure and ground state.", "The magnetic order is undecided, since the lowest states are too close to rank with confidence.", "The gap depends on the order: in r²SCAN+U and on the same k-points, another state, with opposed spins and no net moment, has a gap that is 0.05 eV wider."]}, "run_times": {"this_property": ["r²SCAN+U single point (14 atoms, 18 k-points, spin-polarised): 7 s on 4 vCPUs (Intel Xeon).", "PBEsol+U DFPT permittivity and Born charges with their ground state (14 atoms, 48 k-points, further k-points of its own for the field's response, spin-polarised): 16 s on 16 vCPUs (AMD EPYC).", "pydefect, image-charge correction: 2 s on 4 vCPUs (AMD EPYC).", "r²SCAN+U ΔSCF core-level binding energy from a ground state and a core-hole run (84 atoms, 3 k-points, spin-polarised): 1.7 min on 16 vCPUs (Intel Xeon).", "r²SCAN single point (14 atoms, 18 k-points, spin-polarised): 6 s on 4 vCPUs (Intel Xeon).", "r²SCAN ΔSCF core-level binding energy from a ground state and a core-hole run (84 atoms, 3 k-points, spin-polarised): 5.7 min on 16 vCPUs (Intel Xeon).", "Together these used 2.1 vCPU-hours."]}}